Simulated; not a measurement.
{"formula": "CsNiAsF6", "space_group": "C2", "property": "Bader charges", "method": {"name": "r²SCAN+U (U = 2.4 eV on Ni), with Bader's analysis of the density", "program": "our DFT code", "known_error": "In our tests on over 100 crystals, our DFT code's and VASP's mean charges of an element differed by 0.01 e in the median, and by about 0.3 e at most, in perchlorates, where our DFT code's match a calculation with all the electrons."}, "notes": ["Sites are numbered by element in the order of the structure's list, and are given only where an element's atoms differ by 0.05 e or more.", "A Bader charge is not an oxidation state: in a salt it's usually smaller, and in an alloy it also counts how the atoms share the space.", "Our own script averages the atoms' charges, and gives any maximum of the density on a bond between two like atoms of a non-metal or metalloid to those atoms.", "The remaining notes are on the crystal's structure and ground state.", "In our tests on five chlorides and bromides, the gap in r²SCAN with a U was up to 1.5 eV too narrow. We have tested no fluoride, whose gap may be several eV too narrow.", "r²SCAN+U can choose the wrong magnetic order, or give one to a crystal that really has none."], "caution": "The crystal's structure or ground state is in some doubt; see the notes after the results.", "values": {"mean_charges_e": {"Cs": 0.95, "Ni": 1.49, "As": 2.05, "F": -0.75}, "charges_of_unlike_sites_e": {"F1": -0.72, "F2": -0.75, "F3": -0.77}, "mean_basin_volumes_Å3": {"Cs": 37.0, "Ni": 9.3, "As": 13.3, "F": 15.3}}, "structure": {"cell": {"a": 5.928, "b": 8.567, "c": 6.44, "beta": 92.85}, "sites": [["Cs", "2a", 0, 0, 0], ["Ni", "2b", 0, 0.6888, 0.5], ["As", "2b", 0, 0.3208, 0.5], ["F", "4c", 0.1195, 0.4853, 0.6556], ["F", "4c", 0.2188, 0.8333, 0.6622], ["F", "4c", 0.2809, 0.2009, 0.7138]], "relaxed_in": "r²SCAN+U (U = 2.4 eV on Ni)", "starting_structure": "a calculated one from the Alexandria database"}, "ground_state": {"method": "r²SCAN+U", "program": "our DFT code", "energy_above_hull_meV_per_atom": 124, "magnetic_order": "ferromagnetic", "kind_of_order_is_decided_in_this_method": false}, "notes_on_the_results": {"notes": ["The basins leave out 7% of the cell, where the density is under 0.001 electrons per bohr³.", "The remaining notes are on the crystal's structure and ground state.", "The magnetic order is undecided, since the lowest states are too close to rank with confidence.", "The gap depends on the order: in r²SCAN+U and on the same k-points, another state, with opposed spins and no net moment, has a gap that is 0.06 eV wider."]}, "run_times": {"this_property": ["Our DFT code, r²SCAN+U single point with Bader charges (9 atoms, 240 k-points, spin-polarised): 14 s on 16 vCPUs (AMD EPYC)."]}}